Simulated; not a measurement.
{"material": "amorphous Nd₀.₉La₀.₁O₁.₅ on 4H-SiC", "family": "amorphous insulators on GaN and silicon carbide", "design": {"channel": "4H-SiC", "host": "Nd", "guest": "La", "share": 0.1, "nitrogen": 0}, "what": "one periodic stack of partly crystallised Nd₀.₉La₀.₁O₁.₅ and 4H-SiC(0001), with two interfaces", "formula": "La3Nd31C120H24O63Si120", "method": "Quenched from the melt with the learned potential PET-MAD, and partly relaxed in r²SCAN (our DFT code) with the channel's inner planes held. The barriers use this stack's line-up, HSE06 edges for the channel, and dielectric-dependent PBE0 edges for the vibrating glass. The channel is two mirrored halves, whose backs are capped with hydrogen and face each other across a gap.", "check_against_measurements": {"summary": "Barriers for holes were compared with 18 photoemission values from three groups, mostly of simple oxides on GaN. A change of insulator within one group's values was 0.63 eV off, against 1.03 eV for predicting no change, but among the metal oxides alone it was hardly better than predicting no change. Barriers for electrons failed the same check (1.6 eV off, no better than no change), and oxynitrides, the interface's own dipole and the other properties are unchecked.", "properties": {"barrier for holes": {"bar": "missed, with an error in a change of 0.63 eV, where 0.5 was allowed and predicting no change gives 1.03", "least_change_taken_as_resolved": "0.65 eV"}}, "failed": {"barrier for electrons": "an error in a change of 1.63 eV, against a bar of 0.50 and 1.60 for predicting no change"}}, "known_limit": "Against 12 measured cases on GaN and SiC, ten of this method's conduction edges were within about 0.8 eV, as often high as low. MgO's was about 3 eV too low, and that of an oxide of Al and Ti 1.5 eV too high. So a change in the barrier for electrons between insulators was no better than predicting none. Where our DFT code holds a lanthanide's 4f shell in the core, it uses pslibrary's PAW files with an added f projector. That projector was set by agreement with VASP, so a repeat in VASP isn't wholly independent.", "caveats": ["The learned potential treated Nd as La. DFT has Nd with its 4f shell in the core, so the edges leave out any 4f levels.", "By our own rule, a cell is partly crystallised if its cations' strongest Bragg peak is over half a perfect crystal's. Glassy ones have 0.15 to 0.4 of it, and some lie between.", "The hybrid's gaps of these glasses can miss those of real films by about 2 eV either way. Silica's is 9.9 eV against a measured 8.9 (Afanas'ev and Stesmans, 2000), and MgO's barriers on GaN are 2.3 eV for holes and 0.1 for electrons, against a measured 1.2 and 2.8 (Supardan and colleagues, 2019)."], "caution": "Some of these results are doubtful; see the notes after them.", "quench_ps": 13.8, "partly_crystallised": true, "strongest_bragg_peak_of_the_cations": 0.604, "barriers_ev": {"electrons": 0.311, "holes": 1.496}, "r2scan_gap_at_one_k_point_ev": 1.147, "largest_force_left_ev_angstrom": 0.06, "structure_from_learned_potential": {"lattice_angstrom": [[9.228, 5.328, 0.0], [-9.228, 5.328, 0.0], [0.0, 0.0, 46.335]], "sites_fractional": [["Si", 0.0033, 0.5025, 0.5938], ["Si", 0.167, 0.8345, 0.5921], ["Si", 0.9996, 0.0025, 0.5922], ["Si", 0.1687, 0.3351, 0.5915], ["Si", 0.3404, 0.6679, 0.5915], ["Si", 0.3343, 0.1679, 0.5935], ["Si", 0.5016, 0.5036, 0.5905], ["Si", 0.6683, 0.8372, 0.5862], ["Si", 0.4986, 0.9978, 0.5914], ["Si", 0.6671, 0.3371, 0.5922], ["Si", 0.834, 0.6745, 0.5913], ["Si", 0.8295, 0.167, 0.5929], ["C", 0.1699, 0.6674, 0.5791], ["C", 0.3334, 0.0016, 0.5784], ["C", 0.1683, 0.1677, 0.5785], ["C", 0.3343, 0.5007, 0.5772], ["C", 0.5001, 0.8349, 0.5763], ["C", 0.4999, 0.3347, 0.5784], ["C", 0.6672, 0.6684, 0.5763], ["C", 0.8357, 0.0052, 0.5773], ["C", 0.6651, 0.1683, 0.5784], ["C", 0.8361, 0.5045, 0.5792], ["C", 0.0016, 0.8368, 0.5778], ["C", 0.9991, 0.3342, 0.5791], ["Si", 0.1669, 0.6664, 0.5378], ["Si", 0.3331, 0.0006, 0.5376], ["Si", 0.1672, 0.1666, 0.5376], ["Si", 0.3331, 0.4999, 0.5369], ["Si", 0.4998, 0.8335, 0.5362], ["Si", 0.4995, 0.3329, 0.5375], ["Si", 0.6668, 0.6669, 0.5362], ["Si", 0.8339, 0.0012, 0.5368], ["Si", 0.6664, 0.1672, 0.5376], ["Si", 0.8342, 0.5007, 0.5378], ["Si", 0.0006, 0.8341, 0.5373], ["Si", 0.9995, 0.3336, 0.5379], ["C", 0.1667, 0.5, 0.5236], ["C", 0.3333, 0.8333, 0.5236], ["C", 0.1667, 1.0, 0.5236], ["C", 0.3333, 0.3333, 0.5236], ["C", 0.5, 0.6667, 0.5236], ["C", 0.5, 0.1667, 0.5236], ["C", 0.6667, 0.5, 0.5236], ["C", 0.8333, 0.8333, 0.5236], ["C", 0.6667, 1.0, 0.5236], ["C", 0.8333, 0.3333, 0.5236], ["C", 0.0, 0.6667, 0.5236], ["C", 0.0, 0.1667, 0.5236], ["Si", 0.1667, 0.5, 0.4828], ["Si", 0.3333, 0.8333, 0.4828], ["Si", 0.1667, 1.0, 0.4828], ["Si", 0.3333, 0.3333, 0.4828], ["Si", 0.5, 0.6667, 0.4828], ["Si", 0.5, 0.1667, 0.4828], ["Si", 0.6667, 0.5, 0.4828], ["Si", 0.8333, 0.8333, 0.4828], ["Si", 0.6667, 1.0, 0.4828], ["Si", 0.8333, 0.3333, 0.4828], ["Si", 0.0, 0.6667, 0.4828], ["Si", 0.0, 0.1667, 0.4828], ["C", 0.1667, 0.6667, 0.4691], ["C", 0.3333, 0.0, 0.4691], ["C", 0.1667, 0.1667, 0.4691], ["C", 0.3333, 0.5, 0.4691], ["C", 0.5, 0.8333, 0.4691], ["C", 0.5, 0.3333, 0.4691], ["C", 0.6667, 0.6667, 0.4691], ["C", 0.8333, 0.0, 0.4691], ["C", 0.6667, 0.1667, 0.4691], ["C", 0.8333, 0.5, 0.4691], ["C", 0.0, 0.8333, 0.4691], ["C", 0.0, 0.3333, 0.4691], ["Si", 0.1667, 0.6667, 0.4284], ["Si", 0.3333, 0.0, 0.4284], ["Si", 0.1667, 0.1667, 0.4284], ["Si", 0.3333, 0.5, 0.4284], ["Si", 0.5, 0.8333, 0.4284], ["Si", 0.5, 0.3333, 0.4284], ["Si", 0.6667, 0.6667, 0.4284], ["Si", 0.8333, 0.0, 0.4284], ["Si", 0.6667, 0.1667, 0.4284], ["Si", 0.8333, 0.5, 0.4284], ["Si", 0.0, 0.8333, 0.4284], ["Si", 0.0, 0.3333, 0.4284], ["C", 1.0, 0.5, 0.4149], ["C", 0.1667, 0.8333, 0.4149], ["C", 0.0, 0.0, 0.4149], ["C", 0.1667, 0.3333, 0.4149], ["C", 0.3333, 0.6667, 0.4149], ["C", 0.3333, 0.1667, 0.4149], ["C", 0.5, 0.5, 0.4149], ["C", 0.6667, 0.8333, 0.4149], ["C", 0.5, 1.0, 0.4149], ["C", 0.6667, 0.3333, 0.4149], ["C", 0.8333, 0.6667, 0.4149], ["C", 0.8333, 0.1667, 0.4149], ["Si", 1.0, 0.5, 0.3741], ["Si", 0.1667, 0.8333, 0.3741], ["Si", 0.0, 0.0, 0.3741], ["Si", 0.1667, 0.3333, 0.3741], ["Si", 0.3333, 0.6667, 0.3741], ["Si", 0.3333, 0.1667, 0.3741], ["Si", 0.5, 0.5, 0.3741], ["Si", 0.6667, 0.8333, 0.3741], ["Si", 0.5, 1.0, 0.3741], ["Si", 0.6667, 0.3333, 0.3741], ["Si", 0.8333, 0.6667, 0.3741], ["Si", 0.8333, 0.1667, 0.3741], ["C", 0.1667, 0.6667, 0.3605], ["C", 0.3333, 0.0, 0.3605], ["C", 0.1667, 0.1667, 0.3605], ["C", 0.3333, 0.5, 0.3605], ["C", 0.5, 0.8333, 0.3605], ["C", 0.5, 0.3333, 0.3605], ["C", 0.6667, 0.6667, 0.3605], ["C", 0.8333, 0.0, 0.3605], ["C", 0.6667, 0.1667, 0.3605], ["C", 0.8333, 0.5, 0.3605], ["C", 0.0, 0.8333, 0.3605], ["C", 0.0, 0.3333, 0.3605], ["H", 0.1667, 0.6667, 0.3374], ["H", 0.3333, 0.0, 0.3374], ["H", 0.1667, 0.1667, 0.3374], ["H", 0.3333, 0.5, 0.3374], ["H", 0.5, 0.8333, 0.3374], ["H", 0.5, 0.3333, 0.3374], ["H", 0.6667, 0.6667, 0.3374], ["H", 0.8333, 0.0, 0.3374], ["H", 0.6667, 0.1667, 0.3374], ["H", 0.8333, 0.5, 0.3374], ["H", 0.0, 0.8333, 0.3374], ["H", 0.0, 0.3333, 0.3374], ["Si", 0.0032, 0.4987, 0.9991], ["Si", 0.1642, 0.8316, 0.9992], ["Si", 0.0014, 0.0023, 0.9982], ["Si", 0.1695, 0.334, 0.9998], ["Si", 0.3317, 0.6669, 0.0043], ["Si", 0.3357, 0.1702, 0.9981], ["Si", 0.5015, 0.5057, 0.0004], ["Si", 0.6565, 0.8301, 0.0009], ["Si", 0.4955, 0.9981, 0.9987], ["Si", 0.6694, 0.341, 0.9987], ["Si", 0.8314, 0.6742, 0.9992], ["Si", 0.8297, 0.1642, 0.9982], ["C", 0.1636, 0.6663, 0.0142], ["C", 0.3312, 0.0007, 0.0125], ["C", 0.1681, 0.167, 0.013], ["C", 0.333, 0.5001, 0.0147], ["C", 0.4965, 0.8364, 0.0153], ["C", 0.5008, 0.3362, 0.0129], ["C", 0.6659, 0.6692, 0.0145], ["C", 0.831, 0.9985, 0.0124], ["C", 0.6644, 0.1681, 0.012], ["C", 0.837, 0.5056, 0.0124], ["C", 0.0005, 0.8363, 0.0131], ["C", 0.9987, 0.3307, 0.0128], ["Si", 0.1661, 0.6666, 0.0547], ["Si", 0.333, 0.0004, 0.0537], ["Si", 0.1669, 0.1663, 0.0538], ["Si", 0.3332, 0.5, 0.0549], ["Si", 0.4993, 0.834, 0.0552], ["Si", 0.5, 0.3335, 0.0538], ["Si", 0.6669, 0.6671, 0.0546], ["Si", 0.8333, 1.0, 0.0536], ["Si", 0.6662, 0.1669, 0.0534], ["Si", 0.8341, 0.5011, 0.0536], ["Si", 0.0002, 0.8341, 0.0539], ["Si", 0.9993, 0.3325, 0.0538], ["C", 0.1667, 0.5, 0.0678], ["C", 0.3333, 0.8333, 0.0678], ["C", 0.1667, 1.0, 0.0678], ["C", 0.3333, 0.3333, 0.0678], ["C", 0.5, 0.6667, 0.0678], ["C", 0.5, 0.1667, 0.0678], ["C", 0.6667, 0.5, 0.0678], ["C", 0.8333, 0.8333, 0.0678], ["C", 0.6667, 1.0, 0.0678], ["C", 0.8333, 0.3333, 0.0678], ["C", 0.0, 0.6667, 0.0678], ["C", 0.0, 0.1667, 0.0678], ["Si", 0.1667, 0.5, 0.1087], ["Si", 0.3333, 0.8333, 0.1087], ["Si", 0.1667, 1.0, 0.1087], ["Si", 0.3333, 0.3333, 0.1087], ["Si", 0.5, 0.6667, 0.1087], ["Si", 0.5, 0.1667, 0.1087], ["Si", 0.6667, 0.5, 0.1087], ["Si", 0.8333, 0.8333, 0.1087], ["Si", 0.6667, 1.0, 0.1087], ["Si", 0.8333, 0.3333, 0.1087], ["Si", 0.0, 0.6667, 0.1087], ["Si", 0.0, 0.1667, 0.1087], ["C", 0.1667, 0.6667, 0.1223], ["C", 0.3333, 0.0, 0.1223], ["C", 0.1667, 0.1667, 0.1223], ["C", 0.3333, 0.5, 0.1223], ["C", 0.5, 0.8333, 0.1223], ["C", 0.5, 0.3333, 0.1223], ["C", 0.6667, 0.6667, 0.1223], ["C", 0.8333, 0.0, 0.1223], ["C", 0.6667, 0.1667, 0.1223], ["C", 0.8333, 0.5, 0.1223], ["C", 0.0, 0.8333, 0.1223], ["C", 0.0, 0.3333, 0.1223], ["Si", 0.1667, 0.6667, 0.163], ["Si", 0.3333, 0.0, 0.163], ["Si", 0.1667, 0.1667, 0.163], ["Si", 0.3333, 0.5, 0.163], ["Si", 0.5, 0.8333, 0.163], ["Si", 0.5, 0.3333, 0.163], ["Si", 0.6667, 0.6667, 0.163], ["Si", 0.8333, 0.0, 0.163], ["Si", 0.6667, 0.1667, 0.163], ["Si", 0.8333, 0.5, 0.163], ["Si", 0.0, 0.8333, 0.163], ["Si", 0.0, 0.3333, 0.163], ["C", 1.0, 0.5, 0.1765], ["C", 0.1667, 0.8333, 0.1765], ["C", 0.0, 0.0, 0.1765], ["C", 0.1667, 0.3333, 0.1765], ["C", 0.3333, 0.6667, 0.1765], ["C", 0.3333, 0.1667, 0.1765], ["C", 0.5, 0.5, 0.1765], ["C", 0.6667, 0.8333, 0.1765], ["C", 0.5, 1.0, 0.1765], ["C", 0.6667, 0.3333, 0.1765], ["C", 0.8333, 0.6667, 0.1765], ["C", 0.8333, 0.1667, 0.1765], ["Si", 1.0, 0.5, 0.2174], ["Si", 0.1667, 0.8333, 0.2174], ["Si", 0.0, 0.0, 0.2174], ["Si", 0.1667, 0.3333, 0.2174], ["Si", 0.3333, 0.6667, 0.2174], ["Si", 0.3333, 0.1667, 0.2174], ["Si", 0.5, 0.5, 0.2174], ["Si", 0.6667, 0.8333, 0.2174], ["Si", 0.5, 1.0, 0.2174], ["Si", 0.6667, 0.3333, 0.2174], ["Si", 0.8333, 0.6667, 0.2174], ["Si", 0.8333, 0.1667, 0.2174], ["C", 0.1667, 0.6667, 0.231], ["C", 0.3333, 0.0, 0.231], ["C", 0.1667, 0.1667, 0.231], ["C", 0.3333, 0.5, 0.231], ["C", 0.5, 0.8333, 0.231], ["C", 0.5, 0.3333, 0.231], ["C", 0.6667, 0.6667, 0.231], ["C", 0.8333, 0.0, 0.231], ["C", 0.6667, 0.1667, 0.231], ["C", 0.8333, 0.5, 0.231], ["C", 0.0, 0.8333, 0.231], ["C", 0.0, 0.3333, 0.231], ["H", 0.1667, 0.6667, 0.2541], ["H", 0.3333, 0.0, 0.2541], ["H", 0.1667, 0.1667, 0.2541], ["H", 0.3333, 0.5, 0.2541], ["H", 0.5, 0.8333, 0.2541], ["H", 0.5, 0.3333, 0.2541], ["H", 0.6667, 0.6667, 0.2541], ["H", 0.8333, 0.0, 0.2541], ["H", 0.6667, 0.1667, 0.2541], ["H", 0.8333, 0.5, 0.2541], ["H", 0.0, 0.8333, 0.2541], ["H", 0.0, 0.3333, 0.2541], ["Nd", 0.4273, 0.2356, 0.8619], ["O", 0.0217, 0.7383, 0.6844], ["O", 0.5227, 0.3266, 0.8142], ["O", 0.7122, 0.8848, 0.8473], ["Nd", 0.834, 0.5445, 0.6595], ["O", 0.3326, 0.7816, 0.8479], ["Nd", 0.6728, 0.6452, 0.8654], ["O", 0.4148, 0.0649, 0.9018], ["O", 0.6786, 0.3574, 0.9637], ["Nd", 0.2001, 0.2558, 0.7321], ["O", 0.1868, 0.0359, 0.8481], ["O", 0.0695, 0.3591, 0.7469], ["O", 0.5121, 0.5214, 0.6253], ["O", 0.5956, 0.2381, 0.747], ["O", 0.0226, 0.5005, 0.964], ["O", 0.638, 0.5821, 0.6812], ["Nd", 0.2551, 0.5342, 0.8639], ["Nd", 0.5578, 0.1479, 0.6604], ["O", 0.5056, 0.8055, 0.6849], ["Nd", 0.8418, 0.3044, 0.7375], ["O", 0.5872, 0.4156, 0.894], ["O", 0.4283, 0.4665, 0.7424], ["O", 0.8704, 0.6016, 0.8532], ["O", 0.7986, 0.3175, 0.6865], ["Nd", 0.6049, 0.1775, 0.798], ["O", 0.2495, 0.7607, 0.7396], ["O", 0.6122, 0.1629, 0.8502], ["O", 0.2199, 0.2517, 0.7827], ["Nd", 0.1478, 0.0122, 0.7953], ["Nd", 0.6286, 0.1802, 0.9318], ["Nd", 0.131, 0.9833, 0.662], ["O", 0.1775, 0.3412, 0.6265], ["O", 0.5003, 0.5202, 0.9659], ["O", 0.8464, 0.5287, 0.7457], ["O", 0.3726, 0.9981, 0.7833], ["O", 0.8193, 0.1593, 0.6279], ["Nd", 0.9755, 0.0671, 0.8663], ["Nd", 0.4308, 0.4772, 0.7982], ["O", 0.4937, 0.9783, 0.6261], ["Nd", 0.1143, 0.7997, 0.8619], ["O", 0.8215, 0.6903, 0.626], ["Nd", 0.9994, 0.2966, 0.6608], ["Nd", 0.7443, 0.8848, 0.7941], ["O", 0.3379, 0.1693, 0.6292], ["O", 0.4223, 0.4745, 0.853], ["O", 0.1697, 0.1876, 0.9052], ["Nd", 0.3926, 0.6583, 0.7256], ["O", 0.7981, 0.0779, 0.9012], ["Nd", 0.3919, 0.0284, 0.7308], ["La", 0.85, 0.596, 0.7999], ["O", 0.8524, 0.3787, 0.8079], ["Nd", 0.6218, 0.7527, 0.6506], ["O", 0.3718, 0.6769, 0.6261], ["Nd", 0.0208, 0.2992, 0.9293], ["Nd", 0.5608, 0.9391, 0.872], ["Nd", 0.7854, 0.8924, 0.9332], ["Nd", 0.0234, 0.2928, 0.8], ["La", 0.6104, 0.4432, 0.7238], ["O", 0.4853, 0.9834, 0.9635], ["O", 0.343, 0.1752, 0.9626], ["O", 0.9687, 0.0598, 0.8155], ["O", 0.6191, 0.8161, 0.9669], ["O", 0.8235, 0.1575, 0.9628], ["O", 0.1185, 0.1846, 0.6826], ["O", 0.2365, 0.5171, 0.8112], ["O", 0.8269, 0.6919, 0.9644], ["O", 0.445, 0.2567, 0.6946], ["Nd", 0.3623, 0.3772, 0.6619], ["O", 0.3367, 0.963, 0.681], ["O", 0.666, 0.3418, 0.6275], ["Nd", 0.0281, 0.7607, 0.734], ["O", 0.0053, 0.0048, 0.9628], ["O", 0.0919, 0.7627, 0.8092], ["O", 0.0072, 0.5043, 0.6296], ["O", 0.2488, 0.5027, 0.6858], ["O", 0.9904, 0.0024, 0.6269], ["Nd", 0.8316, 0.3656, 0.8614], ["O", 0.9306, 0.8457, 0.8963], ["O", 0.1636, 0.8323, 0.627], ["O", 0.1852, 0.3398, 0.9652], ["O", 0.5376, 0.7631, 0.905], ["O", 0.912, 0.8241, 0.772], ["O", 0.4963, 0.7373, 0.7736], ["O", 0.1608, 0.8165, 0.9641], ["O", 0.0244, 0.317, 0.8557], ["La", 0.3916, 0.3865, 0.929], ["O", 0.7795, 0.1189, 0.7741], ["Nd", 0.1892, 0.994, 0.9286], ["Nd", 0.3451, 0.7275, 0.9384], ["Nd", 0.3008, 0.754, 0.7955], ["O", 0.2522, 0.503, 0.9146], ["O", 0.156, 0.7335, 0.9077], ["O", 0.8607, 0.3784, 0.911], ["Nd", 0.2615, 0.734, 0.6621], ["Nd", 0.9247, 0.5992, 0.9328], ["O", 0.1791, 0.0216, 0.7379], ["O", 0.674, 0.6482, 0.814]]}, "structure_after_r2scan": {"lattice_angstrom": [[9.228, 5.328, 0.0], [-9.228, 5.328, 0.0], [0.0, 0.0, 46.335]], "sites_fractional": [["Si", 0.0045, 0.5005, 0.5943], ["Si", 0.1689, 0.8321, 0.5929], ["Si", 0.0019, 0.9985, 0.5934], ["Si", 0.1677, 0.3323, 0.592], ["Si", 0.3423, 0.6653, 0.5915], ["Si", 0.3344, 0.1656, 0.594], ["Si", 0.4976, 0.4972, 0.5909], ["Si", 0.6684, 0.8363, 0.5816], ["Si", 0.5006, 0.9988, 0.5921], ["Si", 0.6678, 0.3354, 0.5928], ["Si", 0.8353, 0.6716, 0.592], ["Si", 0.831, 0.167, 0.5935], ["C", 0.1716, 0.6659, 0.5796], ["C", 0.3342, 1.0, 0.5789], ["C", 0.168, 0.1653, 0.5791], ["C", 0.3335, 0.4977, 0.5773], ["C", 0.5011, 0.8348, 0.5764], ["C", 0.5003, 0.3322, 0.5787], ["C", 0.6662, 0.6665, 0.5775], ["C", 0.8368, 0.0028, 0.5783], ["C", 0.6666, 0.1675, 0.5787], ["C", 0.8367, 0.5029, 0.5797], ["C", 0.0024, 0.8337, 0.5784], ["C", 0.9997, 0.3328, 0.5792], ["Si", 0.167, 0.6657, 0.5381], ["Si", 0.3333, 0.0007, 0.5379], ["Si", 0.1674, 0.166, 0.538], ["Si", 0.3323, 0.4987, 0.537], ["Si", 0.4991, 0.8337, 0.5358], ["Si", 0.499, 0.332, 0.5377], ["Si", 0.6663, 0.6657, 0.536], ["Si", 0.835, 0.0017, 0.5365], ["Si", 0.6666, 0.1675, 0.5378], ["Si", 0.8348, 0.5005, 0.5381], ["Si", 0.0013, 0.8335, 0.5377], ["Si", 0.9996, 0.3337, 0.5381], ["C", 0.1667, 0.5, 0.5236], ["C", 0.3333, 0.8333, 0.5236], ["C", 0.1667, 1.0, 0.5236], ["C", 0.3333, 0.3333, 0.5236], ["C", 0.5, 0.6667, 0.5236], ["C", 0.5, 0.1667, 0.5236], ["C", 0.6667, 0.5, 0.5236], ["C", 0.8333, 0.8333, 0.5236], ["C", 0.6667, 1.0, 0.5236], ["C", 0.8333, 0.3333, 0.5236], ["C", 0.0, 0.6667, 0.5236], ["C", 0.0, 0.1667, 0.5236], ["Si", 0.1667, 0.5, 0.4828], ["Si", 0.3333, 0.8333, 0.4828], ["Si", 0.1667, 1.0, 0.4828], ["Si", 0.3333, 0.3333, 0.4828], ["Si", 0.5, 0.6667, 0.4828], ["Si", 0.5, 0.1667, 0.4828], ["Si", 0.6667, 0.5, 0.4828], ["Si", 0.8333, 0.8333, 0.4828], ["Si", 0.6667, 1.0, 0.4828], ["Si", 0.8333, 0.3333, 0.4828], ["Si", 0.0, 0.6667, 0.4828], ["Si", 0.0, 0.1667, 0.4828], ["C", 0.1667, 0.6667, 0.4691], ["C", 0.3333, 0.0, 0.4691], ["C", 0.1667, 0.1667, 0.4691], ["C", 0.3333, 0.5, 0.4691], ["C", 0.5, 0.8333, 0.4691], ["C", 0.5, 0.3333, 0.4691], ["C", 0.6667, 0.6667, 0.4691], ["C", 0.8333, 0.0, 0.4691], ["C", 0.6667, 0.1667, 0.4691], ["C", 0.8333, 0.5, 0.4691], ["C", 0.0, 0.8333, 0.4691], ["C", 0.0, 0.3333, 0.4691], ["Si", 0.1667, 0.6667, 0.4284], ["Si", 0.3333, 0.0, 0.4284], ["Si", 0.1667, 0.1667, 0.4284], ["Si", 0.3333, 0.5, 0.4284], ["Si", 0.5, 0.8333, 0.4284], ["Si", 0.5, 0.3333, 0.4284], ["Si", 0.6667, 0.6667, 0.4284], ["Si", 0.8333, 0.0, 0.4284], ["Si", 0.6667, 0.1667, 0.4284], ["Si", 0.8333, 0.5, 0.4284], ["Si", 0.0, 0.8333, 0.4284], ["Si", 0.0, 0.3333, 0.4284], ["C", 1.0, 0.5, 0.4149], ["C", 0.1667, 0.8333, 0.4149], ["C", 0.0, 0.0, 0.4149], ["C", 0.1667, 0.3333, 0.4149], ["C", 0.3333, 0.6667, 0.4149], ["C", 0.3333, 0.1667, 0.4149], ["C", 0.5, 0.5, 0.4149], ["C", 0.6667, 0.8333, 0.4149], ["C", 0.5, 1.0, 0.4149], ["C", 0.6667, 0.3333, 0.4149], ["C", 0.8333, 0.6667, 0.4149], ["C", 0.8333, 0.1667, 0.4149], ["Si", 1.0, 0.5, 0.3741], ["Si", 0.1667, 0.8333, 0.3741], ["Si", 0.0, 0.0, 0.3741], ["Si", 0.1667, 0.3333, 0.3741], ["Si", 0.3333, 0.6667, 0.3741], ["Si", 0.3333, 0.1667, 0.3741], ["Si", 0.5, 0.5, 0.3741], ["Si", 0.6667, 0.8333, 0.3741], ["Si", 0.5, 1.0, 0.3741], ["Si", 0.6667, 0.3333, 0.3741], ["Si", 0.8333, 0.6667, 0.3741], ["Si", 0.8333, 0.1667, 0.3741], ["C", 0.1667, 0.6667, 0.3605], ["C", 0.3333, 0.0, 0.3605], ["C", 0.1667, 0.1667, 0.3605], ["C", 0.3333, 0.5, 0.3605], ["C", 0.5, 0.8333, 0.3605], ["C", 0.5, 0.3333, 0.3605], ["C", 0.6667, 0.6667, 0.3605], ["C", 0.8333, 0.0, 0.3605], ["C", 0.6667, 0.1667, 0.3605], ["C", 0.8333, 0.5, 0.3605], ["C", 0.0, 0.8333, 0.3605], ["C", 0.0, 0.3333, 0.3605], ["H", 0.1667, 0.6667, 0.3374], ["H", 0.3333, 0.0, 0.3374], ["H", 0.1667, 0.1667, 0.3374], ["H", 0.3333, 0.5, 0.3374], ["H", 0.5, 0.8333, 0.3374], ["H", 0.5, 0.3333, 0.3374], ["H", 0.6667, 0.6667, 0.3374], ["H", 0.8333, 0.0, 0.3374], ["H", 0.6667, 0.1667, 0.3374], ["H", 0.8333, 0.5, 0.3374], ["H", 0.0, 0.8333, 0.3374], ["H", 0.0, 0.3333, 0.3374], ["Si", 0.0005, 0.4975, 0.9978], ["Si", 0.166, 0.8345, 0.9993], ["Si", 0.9975, 0.999, 0.9976], ["Si", 0.1652, 0.3311, 0.999], ["Si", 0.3333, 0.6657, 0.0096], ["Si", 0.3326, 0.1677, 0.998], ["Si", 0.5025, 0.5028, 0.9998], ["Si", 0.6589, 0.8276, 0.001], ["Si", 0.4945, 0.9974, 0.9988], ["Si", 0.6676, 0.3369, 0.9981], ["Si", 0.8314, 0.6704, 0.9986], ["Si", 0.8279, 0.1616, 0.9977], ["C", 0.1647, 0.6654, 0.0132], ["C", 0.3315, 0.0008, 0.0129], ["C", 0.1652, 0.1654, 0.0124], ["C", 0.3322, 0.4978, 0.014], ["C", 0.4973, 0.835, 0.0152], ["C", 0.4996, 0.3337, 0.0125], ["C", 0.666, 0.666, 0.0143], ["C", 0.8302, 0.9975, 0.0124], ["C", 0.6639, 0.1659, 0.0119], ["C", 0.8356, 0.5026, 0.0119], ["C", 0.9997, 0.8343, 0.0127], ["C", 0.9971, 0.3304, 0.012], ["Si", 0.1653, 0.6664, 0.0551], ["Si", 0.333, 0.0011, 0.0537], ["Si", 0.1658, 0.1656, 0.0534], ["Si", 0.3332, 0.4985, 0.0552], ["Si", 0.5003, 0.8347, 0.0557], ["Si", 0.5003, 0.3331, 0.0535], ["Si", 0.6674, 0.6663, 0.0543], ["Si", 0.8336, 0.9998, 0.0535], ["Si", 0.666, 0.1668, 0.0532], ["Si", 0.8335, 0.5, 0.0532], ["Si", 1.0, 0.8343, 0.0535], ["Si", 0.9983, 0.3318, 0.0533], ["C", 0.1667, 0.5, 0.0678], ["C", 0.3333, 0.8333, 0.0678], ["C", 0.1667, 1.0, 0.0678], ["C", 0.3333, 0.3333, 0.0678], ["C", 0.5, 0.6667, 0.0678], ["C", 0.5, 0.1667, 0.0678], ["C", 0.6667, 0.5, 0.0678], ["C", 0.8333, 0.8333, 0.0678], ["C", 0.6667, 1.0, 0.0678], ["C", 0.8333, 0.3333, 0.0678], ["C", 0.0, 0.6667, 0.0678], ["C", 0.0, 0.1667, 0.0678], ["Si", 0.1667, 0.5, 0.1087], ["Si", 0.3333, 0.8333, 0.1087], ["Si", 0.1667, 1.0, 0.1087], ["Si", 0.3333, 0.3333, 0.1087], ["Si", 0.5, 0.6667, 0.1087], ["Si", 0.5, 0.1667, 0.1087], ["Si", 0.6667, 0.5, 0.1087], ["Si", 0.8333, 0.8333, 0.1087], ["Si", 0.6667, 1.0, 0.1087], ["Si", 0.8333, 0.3333, 0.1087], ["Si", 0.0, 0.6667, 0.1087], ["Si", 0.0, 0.1667, 0.1087], ["C", 0.1667, 0.6667, 0.1223], ["C", 0.3333, 0.0, 0.1223], ["C", 0.1667, 0.1667, 0.1223], ["C", 0.3333, 0.5, 0.1223], ["C", 0.5, 0.8333, 0.1223], ["C", 0.5, 0.3333, 0.1223], ["C", 0.6667, 0.6667, 0.1223], ["C", 0.8333, 0.0, 0.1223], ["C", 0.6667, 0.1667, 0.1223], ["C", 0.8333, 0.5, 0.1223], ["C", 0.0, 0.8333, 0.1223], ["C", 0.0, 0.3333, 0.1223], ["Si", 0.1667, 0.6667, 0.163], ["Si", 0.3333, 0.0, 0.163], ["Si", 0.1667, 0.1667, 0.163], ["Si", 0.3333, 0.5, 0.163], ["Si", 0.5, 0.8333, 0.163], ["Si", 0.5, 0.3333, 0.163], ["Si", 0.6667, 0.6667, 0.163], ["Si", 0.8333, 0.0, 0.163], ["Si", 0.6667, 0.1667, 0.163], ["Si", 0.8333, 0.5, 0.163], ["Si", 0.0, 0.8333, 0.163], ["Si", 0.0, 0.3333, 0.163], ["C", 1.0, 0.5, 0.1765], ["C", 0.1667, 0.8333, 0.1765], ["C", 0.0, 0.0, 0.1765], ["C", 0.1667, 0.3333, 0.1765], ["C", 0.3333, 0.6667, 0.1765], ["C", 0.3333, 0.1667, 0.1765], ["C", 0.5, 0.5, 0.1765], ["C", 0.6667, 0.8333, 0.1765], ["C", 0.5, 1.0, 0.1765], ["C", 0.6667, 0.3333, 0.1765], ["C", 0.8333, 0.6667, 0.1765], ["C", 0.8333, 0.1667, 0.1765], ["Si", 1.0, 0.5, 0.2174], ["Si", 0.1667, 0.8333, 0.2174], ["Si", 0.0, 0.0, 0.2174], ["Si", 0.1667, 0.3333, 0.2174], ["Si", 0.3333, 0.6667, 0.2174], ["Si", 0.3333, 0.1667, 0.2174], ["Si", 0.5, 0.5, 0.2174], ["Si", 0.6667, 0.8333, 0.2174], ["Si", 0.5, 1.0, 0.2174], ["Si", 0.6667, 0.3333, 0.2174], ["Si", 0.8333, 0.6667, 0.2174], ["Si", 0.8333, 0.1667, 0.2174], ["C", 0.1667, 0.6667, 0.231], ["C", 0.3333, 0.0, 0.231], ["C", 0.1667, 0.1667, 0.231], ["C", 0.3333, 0.5, 0.231], ["C", 0.5, 0.8333, 0.231], ["C", 0.5, 0.3333, 0.231], ["C", 0.6667, 0.6667, 0.231], ["C", 0.8333, 0.0, 0.231], ["C", 0.6667, 0.1667, 0.231], ["C", 0.8333, 0.5, 0.231], ["C", 0.0, 0.8333, 0.231], ["C", 0.0, 0.3333, 0.231], ["H", 0.1667, 0.6667, 0.2541], ["H", 0.3333, 0.0, 0.2541], ["H", 0.1667, 0.1667, 0.2541], ["H", 0.3333, 0.5, 0.2541], ["H", 0.5, 0.8333, 0.2541], ["H", 0.5, 0.3333, 0.2541], ["H", 0.6667, 0.6667, 0.2541], ["H", 0.8333, 0.0, 0.2541], ["H", 0.6667, 0.1667, 0.2541], ["H", 0.8333, 0.5, 0.2541], ["H", 0.0, 0.8333, 0.2541], ["H", 0.0, 0.3333, 0.2541], ["Nd", 0.4223, 0.2219, 0.8616], ["O", 0.0147, 0.738, 0.6848], ["O", 0.5144, 0.3083, 0.8142], ["O", 0.6983, 0.8581, 0.8459], ["Nd", 0.8404, 0.5363, 0.6593], ["O", 0.3171, 0.7534, 0.8487], ["Nd", 0.6775, 0.6239, 0.863], ["O", 0.4026, 0.0745, 0.9039], ["O", 0.6759, 0.3468, 0.9627], ["Nd", 0.1938, 0.2333, 0.733], ["O", 0.1776, 0.0149, 0.849], ["O", 0.0524, 0.3232, 0.7469], ["O", 0.5042, 0.5074, 0.6259], ["O", 0.5855, 0.218, 0.7472], ["O", 0.0205, 0.5072, 0.9624], ["O", 0.6384, 0.5607, 0.6802], ["Nd", 0.2419, 0.5046, 0.8611], ["Nd", 0.5534, 0.1501, 0.6605], ["O", 0.5011, 0.7679, 0.686], ["Nd", 0.83, 0.2836, 0.7381], ["O", 0.5805, 0.414, 0.8937], ["O", 0.4133, 0.4453, 0.7407], ["O", 0.8705, 0.5767, 0.8533], ["O", 0.7913, 0.3049, 0.6868], ["Nd", 0.5957, 0.1609, 0.7981], ["O", 0.2426, 0.743, 0.741], ["O", 0.5978, 0.1434, 0.8505], ["O", 0.2154, 0.2308, 0.7832], ["Nd", 0.1386, 0.9914, 0.7955], ["Nd", 0.6194, 0.1648, 0.9318], ["Nd", 0.1401, 0.9765, 0.6625], ["O", 0.1748, 0.3373, 0.627], ["O", 0.4959, 0.5089, 0.9652], ["O", 0.8444, 0.509, 0.7448], ["O", 0.3684, 0.9774, 0.7849], ["O", 0.8257, 0.1594, 0.6283], ["Nd", 0.9625, 0.0433, 0.8657], ["Nd", 0.4213, 0.4579, 0.7982], ["O", 0.498, 0.9801, 0.6268], ["Nd", 0.1106, 0.781, 0.8601], ["O", 0.8167, 0.681, 0.6268], ["Nd", 0.0015, 0.293, 0.6615], ["Nd", 0.7394, 0.8615, 0.7934], ["O", 0.338, 0.1661, 0.6301], ["O", 0.4148, 0.4556, 0.8516], ["O", 0.1403, 0.1692, 0.9055], ["Nd", 0.3783, 0.6362, 0.7261], ["O", 0.7923, 0.0665, 0.8992], ["Nd", 0.3823, 0.0072, 0.7326], ["La", 0.8478, 0.5736, 0.799], ["O", 0.8441, 0.3532, 0.8069], ["Nd", 0.6237, 0.724, 0.651], ["O", 0.3848, 0.6782, 0.6256], ["Nd", 0.0102, 0.2857, 0.9279], ["Nd", 0.5556, 0.919, 0.87], ["Nd", 0.7743, 0.8875, 0.9323], ["Nd", 0.0138, 0.265, 0.7989], ["La", 0.6024, 0.4239, 0.7234], ["O", 0.484, 0.9792, 0.9638], ["O", 0.3324, 0.1681, 0.9623], ["O", 0.9593, 0.036, 0.815], ["O", 0.6208, 0.8105, 0.9675], ["O", 0.8209, 0.1533, 0.962], ["O", 0.1193, 0.1762, 0.6825], ["O", 0.2248, 0.4943, 0.8093], ["O", 0.8269, 0.6822, 0.9636], ["O", 0.4331, 0.2432, 0.6936], ["Nd", 0.3502, 0.3639, 0.662], ["O", 0.3457, 0.9511, 0.6826], ["O", 0.6681, 0.3401, 0.6281], ["Nd", 0.0246, 0.7441, 0.734], ["O", 0.9933, 0.9968, 0.962], ["O", 0.0882, 0.7444, 0.8085], ["O", 0.0087, 0.5012, 0.6304], ["O", 0.2292, 0.4948, 0.6842], ["O", 0.9933, 0.9925, 0.6281], ["Nd", 0.8238, 0.3369, 0.8602], ["O", 0.8862, 0.8145, 0.8942], ["O", 0.1683, 0.8278, 0.628], ["O", 0.1788, 0.3407, 0.9643], ["O", 0.5133, 0.788, 0.9097], ["O", 0.9098, 0.8079, 0.7711], ["O", 0.4879, 0.715, 0.7738], ["O", 0.1696, 0.8236, 0.9643], ["O", 0.0145, 0.2936, 0.8543], ["La", 0.3787, 0.3758, 0.9288], ["O", 0.766, 0.0953, 0.7744], ["Nd", 0.1782, 0.9867, 0.9293], ["Nd", 0.3066, 0.7178, 0.9359], ["Nd", 0.2955, 0.7345, 0.7957], ["O", 0.2342, 0.4956, 0.9121], ["O", 0.1333, 0.7369, 0.9086], ["O", 0.8477, 0.3597, 0.9096], ["Nd", 0.275, 0.729, 0.6613], ["Nd", 0.8963, 0.5758, 0.9304], ["O", 0.174, 0.0029, 0.7389], ["O", 0.6711, 0.6257, 0.812]]}, "definitions": "The barrier for holes is the channel's valence edge less the insulator's, and that for electrons is the insulator's conduction edge less the channel's. By our own rule, the glass's valence edge passes over one filled level for every 20 anions, which in oxides usually puts it 0.2 to 0.7 eV under the highest, and with nitrogen can put it further. Its conduction edge passes over up to as many empty levels that are spread over fewer than ten atoms.", "notes_on_the_results": {"caveats": ["Half or more of this design's stacks partly crystallised, so its mean barriers aren't those of a wholly amorphous insulator."]}, "run_times": ["r²SCAN and HSE06 on the channel's crystal in our DFT code (8 atoms): 8 s on 16 vCPUs (Intel Xeon).", "melt, quench and vibrations of the glass with PET-MAD, 6 runs (95 atoms): 1,257 to 1,837 s each on 4 vCPUs (AMD EPYC).", "r²SCAN relaxation of the glass in our DFT code, 6 runs (95 atoms): 198 to 1,116 s each on 16 vCPUs (Intel Xeon).", "levels of the glass in our DFT code, once with HSE06 and twice with dielectric-dependent PBE0, 6 runs (95 atoms): 333 to 996 s each on 16 vCPUs (AMD EPYC, Intel Xeon).", "melt and quench of the insulator on the channel with PET-MAD, 10 runs (265 atoms): 1,030 to 1,501 s each on 16 vCPUs (AMD EPYC).", "r²SCAN relaxation of the stack in our DFT code, 10 runs (361 atoms): 321 to 881 s each on 16 vCPUs (Intel Xeon)."]}